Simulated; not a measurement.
{"film": "amorphous In–Zn oxide (In:Zn = 1:2)", "atoms_in_a_cell": {"In": 24, "Zn": 48, "O": 84}, "method": "Plane-wave PAW calculations in our DFT code, on periodic amorphous cells of about 72 metal atoms, which a learned potential quenched and r²SCAN relaxed. The other methods are single points there, and the nuclei are at rest. DD-PBE0 has 1/ε∞ of exact exchange, and HISS is a double range-separated hybrid. DD-RSH-CAM has Thomas and Fermi's range here, counting the d shells, which isn't fitted to ε(q) as the published method's is. In the gaps that share is 0.249 and that range 1.29 Å⁻¹, while for ε∞ DD-PBE0's share is 1.11 over r²SCAN's ε∞ of the cell. The structures are from the one k-point (¼, ¼, ¼), and the levels and masses from a 2×2×2 mesh that includes Γ. Permittivities are by perturbation theory, with the field on a shifted 2×2×2 mesh. The middle of the smooth cutoff is at 540 eV, or 510 in the hybrids and 570 in TASK, and the ageing's trials were at 330.", "film's_making": "The film is modelled by 7 cubic, periodic and stoichiometric cells of 156 atoms, with no surface and no hydrogen of their own. A learned potential cooled each from a melt, at 10 K/ps from 1,900 to 700 K, at no pressure. 1 more of this film's cells was dropped for beginning to crystallise. r²SCAN relaxed the cells to zero pressure, though a cube keeps a shear stress of about 1 GPa, and aged them: it put a vacancy (neutral, and +2) or a proton at each O, or a hydride beside each metal atom, relaxed, undid that and relaxed again, and kept any form that was over 0.04 eV lower with no O–O or metal–metal bond. A wider search can still find lower ones. A sputtered or ALD film isn't made so, and its structure may differ.", "definitions": "The gap is from the highest filled level to the lowest empty one. The former is a localised tail state, so it isn't a Tauc gap. An edge's zero is the electrostatic potential within 0.5 Å of the O nuclei, less the free atom's, as a mean. It depends on the PAW datasets, so only changes between films in one method mean anything. Those aren't band offsets, since the zero moves with O's neighbours, as a core level does. The mass is the mean of three at the conduction band's minimum, with no carriers. The ions' part is harmonic and at fixed strain, and one soft mode can raise it greatly, so a film's is its cells' median. A metal atom is bonded to each O within 2.65 Å for In, 2.4 for Ga and 2.5 for Zn. The number of atoms that a state is spread over is the inverse of the sum of their shares' squares. Bragg strength is the mean of the three largest |⟨exp(ik·r)⟩|², and crystal-like atoms are counted by Steinhardt's q₆, each for the more ordered of the cations and the anions. A cell that passed 0.35 or 25% was dropped.", "known_errors": "In one cell of InGaZnO₄, Γ alone gave gaps within 0.05 eV (1.1%) of this mesh's in r²SCAN, TASK, HSE06, PBE0, DD-RSH-CAM and G₀W₀, and finer meshes raised r²SCAN's ε∞ by 0.4%. G₀W₀'s gap there, at Γ, was 21% wider from HSE06 than from r²SCAN. Before any ageing, eight cells of InGaZnO₄ that were three times as large had mean gaps at Γ 11 ± 4% narrower in r²SCAN and 7 ± 2% in HSE06 than eight of this size (with standard errors). So the gap isn't converged in size, probably since a larger cell holds a deeper tail state. In r²SCAN those cells were 1.3 ± 0.8% denser, and their mean bonds 0.1 to 0.2% longer. For ten cells drawn at random across the films, r²SCAN in VASP (at 600 eV, with its own PAW datasets) gave gaps at Γ 1.2 to 2.7% narrower than our DFT code's, and pressures of 0.8 to 1.1 GPa, which our DFT code's stiffnesses turn into 0.8 to 1.2% more volume. With harder datasets, at 750 eV and Γ alone, one of them had −0.6 GPa.", "lab_check": "Against measured films, r²SCAN's densities of InGaZnO₄, In₂O₃ and Ga₂O₃ were 2.3% off and the peaks of six bond lengths 0.9% (root mean squares), within our bars of 5 and 2%. Ten measured gaps, of eight compositions from In:Ga:Zn 1:0:1 to Ga₂O₃, were compared with the nearest of ours. On average HSE06's were 21% too narrow, which misses our bar of 15%, r²SCAN's 56%, TASK's 25% and those of G₀W₀ on r²SCAN 6%, while HISS's were 8% too wide, DD-PBE0's 9% and DD-RSH-CAM's 34%. A measured gap is an extrapolated onset, which leaves out the tail states that set these. HSE06's changes with composition were off by 18% of the measured changes (0.14 eV), within our bar of 50%. With no bar set, for InGaZnO₄ and Ga₂O₃ the root of DD-PBE0's ε∞ was 3 to 5% under the refractive index at 620 to 980 nm, and that ε∞ with the ions' part was 1 and 10% over the static permittivity. The masses and edges weren't checked.", "cell": 2, "structure_in_r²SCAN": {"cube's_side_Å": 12.5277, "positions_Å": ["In 10.764 6.795 9.586", "In 7.654 7.260 11.639", "In 5.942 6.009 6.527", "In 3.778 2.181 10.056", "In 2.852 2.791 1.203", "In 12.470 11.317 4.625", "In 2.911 11.305 5.719", "In 0.972 9.550 1.726", "In 2.900 2.641 6.999", "In 7.571 2.964 5.084", "In 5.300 1.019 0.216", "In 10.374 1.695 3.953", "In 1.589 7.931 11.126", "In 4.757 1.180 3.945", "In 7.843 11.325 7.652", "In 0.488 1.342 8.297", "In 9.318 5.899 5.967", "In 1.145 1.943 4.523", "In 2.121 11.274 8.642", "In 2.160 6.223 2.363", "In 6.718 10.247 11.982", "In 11.989 5.463 4.040", "In 7.865 0.029 2.512", "In 7.211 3.114 1.842", "Zn 9.255 10.747 4.588", "Zn 2.627 5.783 5.809", "Zn 8.789 5.612 2.175", "Zn 10.214 7.905 3.848", "Zn 10.287 2.496 0.153", "Zn 7.795 1.663 10.454", "Zn 5.785 4.405 11.398", "Zn 1.537 4.859 8.909", "Zn 2.512 12.281 2.255", "Zn 3.330 10.371 12.435", "Zn 9.203 4.867 11.941", "Zn 3.051 5.349 11.630", "Zn 12.378 6.564 7.120", "Zn 7.628 9.122 2.146", "Zn 7.677 8.008 8.426", "Zn 10.689 7.661 12.505", "Zn 10.414 10.542 1.879", "Zn 1.944 0.184 11.539", "Zn 5.189 12.047 10.049", "Zn 11.941 10.325 11.963", "Zn 7.488 8.676 5.271", "Zn 10.231 9.002 6.878", "Zn 12.115 9.878 8.829", "Zn 8.877 12.225 12.316", "Zn 9.316 9.922 10.118", "Zn 4.740 8.947 6.770", "Zn 2.384 8.263 8.011", "Zn 5.765 6.709 3.408", "Zn 9.205 2.031 7.683", "Zn 5.408 0.579 7.184", "Zn 1.045 8.304 4.969", "Zn 6.294 3.075 8.039", "Zn 4.783 8.175 9.922", "Zn 5.138 5.098 1.372", "Zn 4.211 4.115 4.072", "Zn 0.790 2.732 11.128", "Zn 5.821 10.898 4.694", "Zn 10.982 12.177 6.909", "Zn 12.147 0.253 1.408", "Zn 4.609 7.763 0.468", "Zn 3.678 8.997 3.203", "Zn 8.075 4.955 9.161", "Zn 0.240 5.356 12.465", "Zn 12.335 3.321 2.101", "Zn 11.067 0.138 10.724", "Zn 11.212 3.797 9.666", "Zn 11.481 3.345 6.413", "Zn 4.139 5.528 8.870", "O 2.971 4.731 7.413", "O 9.156 6.610 0.534", "O 1.797 2.851 9.283", "O 1.214 10.098 5.628", "O 9.220 7.955 5.622", "O 2.397 6.298 9.974", "O 8.000 10.859 1.119", "O 9.495 8.099 10.817", "O 6.593 8.463 0.512", "O 4.004 1.096 1.988", "O 1.949 6.672 0.314", "O 0.838 2.652 6.517", "O 9.829 5.897 3.726", "O 3.324 1.623 12.001", "O 11.644 3.599 11.657", "O 1.769 8.234 3.123", "O 0.020 5.220 1.917", "O 4.232 4.180 10.318", "O 9.356 9.404 3.074", "O 10.753 10.556 5.799", "O 0.008 11.725 8.099", "O 1.586 7.261 6.594", "O 9.008 3.816 0.975", "O 4.599 5.854 4.956", "O 3.178 12.318 10.067", "O 12.233 5.363 8.754", "O 5.958 11.665 8.351", "O 6.819 5.316 2.361", "O 4.853 6.008 12.229", "O 11.483 8.157 8.096", "O 6.646 8.390 3.608", "O 6.844 1.821 6.621", "O 4.214 7.311 2.308", "O 3.379 10.089 7.493", "O 11.102 10.707 10.276", "O 12.117 6.934 11.326", "O 8.362 2.087 3.330", "O 7.353 1.102 0.791", "O 3.806 8.710 11.467", "O 6.045 4.996 8.284", "O 11.097 1.816 1.809", "O 11.498 9.082 0.931", "O 11.877 3.252 4.147", "O 1.937 12.457 4.156", "O 7.404 5.290 11.036", "O 7.561 10.683 5.616", "O 4.292 9.691 4.915", "O 1.419 9.311 9.350", "O 5.854 2.964 3.729", "O 3.056 10.365 1.865", "O 6.054 12.141 3.273", "O 4.573 2.104 8.125", "O 3.297 2.557 4.909", "O 1.328 12.340 0.719", "O 5.893 1.318 10.656", "O 11.182 2.451 8.283", "O 8.022 2.932 8.995", "O 8.043 11.248 10.779", "O 11.788 0.653 5.250", "O 9.526 1.294 11.261", "O 4.688 12.398 5.572", "O 8.832 9.597 8.219", "O 6.676 8.430 10.130", "O 5.013 11.435 11.999", "O 5.575 3.248 0.502", "O 1.616 5.423 4.246", "O 9.383 0.114 7.823", "O 9.596 2.690 5.833", "O 1.322 9.784 12.154", "O 2.304 0.439 7.296", "O 6.447 8.031 6.797", "O 10.789 11.801 0.261", "O 8.823 6.437 8.071", "O 9.701 12.196 3.373", "O 9.839 5.021 10.178", "O 12.269 11.044 2.617", "O 1.328 2.171 2.443", "O 7.507 4.989 5.607", "O 4.223 7.482 8.233", "O 11.284 5.270 6.143", "O 3.523 4.495 2.265", "O 0.321 0.896 10.515", "O 11.907 7.514 4.563", "O 1.780 3.941 12.276"], "greatest_shear_stress_from_being_held_cubic_GPa": 0.7}, "network_in_r²SCAN": {"percent_of_atoms_by_their_number_of_bonds": {"In": {"4": 8, "5": 42, "6": 50}, "Zn": {"3": 4, "4": 81, "5": 15}, "O": {"3": 14, "4": 82, "5": 4}}, "bonds'_quartiles_Å": {"In–O": [2.094, 2.167, 2.227], "Zn–O": [1.945, 1.991, 2.046]}, "percent_of_linked_polyhedra_that_share": {"a corner": 81, "an edge": 19, "a face": 0}, "radius_of_a_cell's_widest_void_to_the_nuclei_Å": 2.5, "Bragg_strength": 0.24, "percent_of_crystal-like_atoms": 5, "mean_Bader_charges_e": {"In": 1.91, "Zn": 1.29, "O": -1.28}}, "edge_states_in_HSE06": {"highest_filled": {"atoms_that_it_is_spread_over": 8, "percent_on": {"In": 1, "Zn": 18, "O": 81}}, "lowest_empty": {"atoms_that_it_is_spread_over": 142, "percent_on": {"In": 21, "Zn": 31, "O": 47}}}, "warnings_on_these_values": ["permittivities: soft_polar_mode"], "values": {"gap, in eV": {"r²SCAN": 0.82, "TASK": 1.66, "HSE06": 1.93, "HISS": 2.83, "DD-PBE0": 2.61, "DD-RSH-CAM": 3.46, "G₀W₀ on r²SCAN": 2.25}, "valence edge against a reference at the O atoms, in eV": {"r²SCAN": -9.98, "TASK": -10.45, "HSE06": -10.83, "HISS": -11.87, "DD-PBE0": -11.24, "DD-RSH-CAM": -12.13}, "conduction edge against a reference at the O atoms, in eV": {"r²SCAN": -9.16, "TASK": -8.8, "HSE06": -8.9, "HISS": -9.03, "DD-PBE0": -8.62, "DD-RSH-CAM": -8.67}, "electron's effective mass, in m₀": {"r²SCAN": 0.194, "TASK": 0.255, "HSE06": 0.233}, "optical permittivity ε∞": {"r²SCAN": 4.53, "DD-PBE0": 3.98}, "ions' part of the static permittivity": {"r²SCAN": 9.4}, "density, in g/cm³": {"r²SCAN": 6.11}, "mean In–O bond, in Å": {"r²SCAN": 2.179}, "mean Zn–O bond, in Å": {"r²SCAN": 2.003}, "mean number of bonds of In": {"r²SCAN": 5.42}, "mean number of bonds of Zn": {"r²SCAN": 4.1}, "mean number of bonds of O": {"r²SCAN": 3.89}}, "ageing_in_r²SCAN": {"trials": 328, "of_which_lowered_the_cell": 2, "lower_forms_taken": 1, "each_cell's_fall_in_energy_eV": [0.07], "like_trials_afterwards_at_random_sites": 24, "falls_of_over_0.04_eV_in_those": []}, "note_on_the_runs": "A run of the ageing, or of its test, holds dozens to hundreds of relaxations, of which only the longest gives the steps and atoms below. A figure in a warning there is one run's.", "run_times": ["anneals by molecular dynamics, and relaxations with a learned potential, and not DFT, 7 runs (156 atoms): 128 to 1,186 s each on one shared H100.", "r²SCAN relaxation of the atoms and the volume, in our DFT code, 2 runs (156 atoms): 36 to 42 s each on 16 vCPUs (AMD EPYC).", "r²SCAN relaxations that age the cell, in our DFT code (157 atoms): 956 s on one H200.", "permittivities by perturbation theory, in r²SCAN and then DD-PBE0, in our DFT code (156 atoms): 142 s on one H200.", "single points in r²SCAN, TASK, HSE06, HISS, DD-PBE0, DD-RSH-CAM, with the search for lower states, in our DFT code (156 atoms): 149 s on one H200.", "G₀W₀ on r²SCAN, in our DFT code (156 atoms): 37 s on one H200.", "effective masses by perturbation theory, in r²SCAN, TASK and HSE06, in our DFT code (156 atoms): 22 s on one H200.", "r²SCAN relaxations that test the cell's ageing, in our DFT code (155 atoms): 99 s on one H200."]}